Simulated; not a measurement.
{"material": "YC₂ on β-Ga₂O₃(001)", "family": "contacts to zinc oxide and gallium oxide", "design": {"semiconductor": "beta-Ga2O3", "face": "(001)", "contact": "YC2"}, "name": "YC₂ on β-Ga₂O₃(001)", "semiconductor": "beta-Ga2O3", "semiconductor_face": "(001)", "contact": "YC2", "contact_structure": "relaxed from COD 1532420", "contact_space_group": "I4/mmm", "spin": "none, so any magnetic order is left out", "terminating_element": null, "segregated_element": null, "method": "Periodic cells of alternating semiconductor and contact, each with two interfaces and its own orientation of the contact, which takes the strain. The learned potential PET-MAD chose each cell's endings and arrangement. The DFT code then relaxed all but the semiconductor's middle in r²SCAN (PAW, 480 eV). A barrier joins r²SCAN's Fermi level to the bulk's HSE06 band edges through the electrostatic potential in that middle. It and the interface energy are means of the cell's two interfaces. The interface energy is against the bulk semiconductor and the strained contact, whose strain energy is the learned potential's, at the chemical potentials given, which are in the middle of any range that is left free, and against the pure element for any added atoms. That with no reservoir has each cell at the potentials that favour it least, of those that the two crystals allow. A relaxation has settled once its forces are under 0.12 eV/Å and the next step promises under 0.03 eV, or once they are under 0.35 eV/Å and two steps have gained under 0.03 eV.", "check_against_measurements": {"summary": "This method failed its comparison with measurements on such contacts. Against published electron barriers of 28 contacts on ZnO and β-Ga₂O₃, it was 0.57 eV off (root mean square), and 0.28 eV too low on average. The difference between two contacts was 0.75 eV off, which is worse than the 0.25 eV of predicting none, as it makes barriers vary with the metal far more than measured ones do. Compounds and interface energies are unchecked. That comparison came before the search was made to favour stoichiometric faces, and a rerun of most of its cases was still worse than predicting none. The calculated gaps of ZnO and β-Ga₂O₃ are only 2.50 and 4.19 eV, against a measured 3.35 (as quoted in Allen's thesis, University of Canterbury, 2008) and 4.88 (as quoted by Mock et al., Physical Review B 96, 245205, 2017), so hole barriers are probably too low. So these values are this method's, and aren't known to be a real contact's.", "properties": {}}, "notes": ["every interface is clean and at 0 K; the search lets the outer 3 to 4 Å of each crystal mix, which for a reactive metal can take up most or all of the contact, as that may be only 11 Å thick", "the search is short and can miss the lowest arrangement, and the barriers have no image lowering or band bending", "the k-mesh is shifted to leave out the zone's centre, so states at a band's very edge aren't sampled; a negative barrier means that the Fermi level lies in the band, and its size is rough", "in choosing the cells, any more or less O than a stoichiometric face has was priced at whichever end of the semiconductor's range of chemical potentials favours it least"], "caution": "Some of these results are doubtful; see the notes after them.", "electron_barrier_eV": 0.04, "hole_barrier_eV": 4.14, "hse06_band_gap_eV": 4.19, "interface_energy_J_per_m2": -2.99, "interface_energy_with_no_reservoir_J_per_m2": -0.96, "values_are": "means over the cells", "cells_without_a_result": 0, "barrier_standard_error_eV": 0.19, "barrier_standard_error_is": "from the 0.27 eV by which such a contact's cells usually scatter", "chemical_potentials_against_the_elements_eV": {"Ga": -2.61, "O": -1.74, "Y": -0.67, "C": -0.34}, "cells": [{"contact_face": "(101)", "contact_strains_percent": [0.6, -6.7], "area_angstrom2": 74.5, "formula": "C48Ga64O105Y30", "electron_barrier_eV": 0.06, "hole_barrier_eV": 4.12, "interface_energy_J_per_m2": -3.13, "rough_electron_barriers_at_the_semiconductors_upper_and_lower_faces_from_the_field_in_its_middle_eV": [0.26, -0.14], "k_mesh": [4, 4, 1], "largest_force_eV_per_angstrom": 0.051, "relaxation_settled": true, "thickest_mixed_layer_angstrom": 0.0, "contact_atoms": 78, "contact_atoms_over_3.6_angstrom_from_the_semiconductors": 47, "structure_from_the_learned_potential": {"lattice_angstrom": [[4.557, 6.128, 0.0], [-7.596, 6.128, 0.0], [-0.346, 3.163, 38.726]], "species": ["C", "C", "C", "C", "C", "C", "C", "C", "C", "C", "C", "C", "Y", "Y", "Y", "Y", "Y", "Y", "O", "O", "O", "O", "O", "O", "O", "O", "O", "Ga", "Ga", "O", "Ga", "Ga", "O", "O", "Ga", "Ga", "Ga", "Ga", "O", "O", "O", "O", "O", "O", "O", "O", "Ga", "Ga", "Ga", "Ga", "O", "O", "O", "O", "Ga", "Ga", "Ga", "Ga", "O", "O", "O", "O", "O", "O", "O", "O", "Ga", "Ga", "Ga", "Ga", "O", "O", "O", "O", "Ga", "Ga", "Ga", "Ga", "O", "O", "O", "O", "O", "O", "O", "O", "Ga", "Ga", "Ga", "Ga", "O", "O", "O", "O", "Ga", "Ga", "Ga", "Ga", "O", "O", "O", "O", "O", "O", "O", "O", "Ga", "Ga", "Ga", "Ga", "O", "O", "O", "O", "Ga", "Ga", "Ga", "Ga", "O", "O", "O", "O", "O", "O", "O", "O", "Ga", "Ga", "Ga", "Ga", "O", "O", "O", "O", "Ga", "Ga", "Ga", "Ga", "O", "O", "O", "O", "O", "O", "O", "O", "Ga", "Ga", "Ga", "Ga", "O", "O", "O", "O", "Ga", "Ga", "Ga", "Ga", "O", "O", "O", "O", "O", "O", "O", "O", "Ga", "Ga", "Ga", "Ga", "O", "O", "Ga", "O", "Ga", "Ga", "O", "Ga", "O", "O", "O", "O", "O", "O", "O", "O", "Y", "Y", "O", "Y", "Y", "Y", "Y", "C", "C", "C", "C", "C", "C", "C", "C", "C", "C", "C", "C", "Y", "Y", "Y", "Y", "Y", "Y", "C", "C", "C", "C", "C", "C", "C", "C", "C", "C", "C", "C", "Y", "Y", "Y", "Y", "Y", "Y", "C", "C", "C", "C", "C", "C", "C", "C", "C", "C", "C", "C", "Y", "Y", "Y", "Y", "Y", "Y"], "cartesian_positions_angstrom": [[-3.527, 6.245, -14.747], [-7.492, 6.154, -14.747], [2.364, 3.096, -14.697], [-1.792, 3.021, -14.599], [-1.301, 9.128, -14.619], [0.519, 6.075, -14.526], [1.342, 2.536, -14.166], [-4.529, 5.893, -14.01], [-2.75, 2.528, -13.885], [-0.523, 5.677, -13.881], [-2.241, 8.629, -13.872], [3.732, 5.911, -13.901], [-1.736, 11.036, -12.713], [-2.592, 4.919, -12.692], [-0.112, 7.879, -12.663], [-4.277, 8.077, -12.559], [-0.364, 2.016, -12.543], [2.024, 5.173, -12.433], [-4.537, 3.826, -11.806], [1.46, 3.211, -11.754], [-3.48, 10.023, -11.729], [-1.337, 3.664, -11.593], [0.132, 6.351, -10.931], [-3.038, 6.318, -10.949], [-6.114, 6.286, -10.922], [3.003, 6.388, -10.853], [-1.518, 8.433, -10.112], [-0.009, 9.485, -10.021], [-3.056, 9.442, -10.032], [-4.516, 8.334, -9.927], [1.502, 3.163, -9.908], [-1.534, 3.247, -9.852], [1.465, 8.458, -9.82], [-0.036, 2.201, -9.789], [-1.493, 6.528, -9.668], [-4.548, 6.472, -9.602], [-0.017, 0.326, -9.589], [1.509, 6.565, -9.539], [1.523, 4.666, -8.884], [-4.562, 4.714, -8.84], [-1.507, 4.739, -8.828], [-3.04, 10.805, -8.841], [-3.014, 6.743, -8.209], [-0.004, 6.747, -8.191], [-6.079, 6.715, -8.175], [3.011, 6.708, -8.143], [-0.007, 4.887, -7.384], [-3.019, 4.909, -7.37], [3.023, 4.86, -7.379], [-1.518, 11.008, -7.37], [-1.514, 9.065, -7.267], [-4.57, 9.053, -7.231], [-0.008, 2.944, -7.184], [-3.02, 2.966, -7.176], [-3.034, 8.068, -6.845], [0.009, 8.087, -6.832], [-6.085, 8.052, -6.82], [-1.521, 1.93, -6.803], [-3.045, 11.33, -6.277], [-4.552, 5.227, -6.273], [1.509, 5.212, -6.278], [-1.51, 5.252, -6.262], [-0.001, 7.63, -5.076], [-1.519, 1.47, -5.055], [-3.038, 7.633, -5.081], [-6.078, 7.608, -5.065], [-3.038, 10.878, -4.484], [-4.557, 4.751, -4.484], [1.519, 4.751, -4.484], [-1.519, 4.751, -4.484], [0.0, 3.757, -4.196], [-4.557, 9.885, -4.196], [-3.038, 3.757, -4.196], [-1.519, 9.885, -4.196], [0.0, 1.848, -3.866], [-4.557, 7.976, -3.866], [1.519, 7.976, -3.866], [-1.519, 7.976, -3.866], [-3.038, 12.213, -3.178], [-4.557, 6.085, -3.178], [1.519, 6.085, -3.178], [-1.519, 6.085, -3.178], [0.0, 8.141, -2.462], [-1.519, 2.013, -2.462], [-3.038, 8.141, -2.462], [-6.076, 8.141, -2.462], [0.0, 6.251, -1.775], [3.038, 6.251, -1.775], [-3.038, 6.251, -1.775], [-6.076, 6.251, -1.775], [0.0, 4.341, -1.445], [3.038, 4.341, -1.445], [-3.038, 4.341, -1.445], [-1.519, 10.469, -1.445], [0.0, 9.476, -1.156], [-1.519, 3.348, -1.156], [-3.038, 9.476, -1.156], [1.519, 3.348, -1.156], [0.0, 0.476, -0.616], [-4.557, 6.604, -0.616], [1.519, 6.604, -0.616], [-1.519, 6.604, -0.616], [0.0, 9.008, 0.616], [-1.519, 2.88, 0.616], [-3.038, 9.008, 0.616], [1.519, 2.88, 0.616], [0.0, 0.008, 1.156], [-4.557, 6.136, 1.156], [1.519, 6.136, 1.156], [-1.519, 6.136, 1.156], [0.0, 5.143, 1.445], [3.038, 5.143, 1.445], [-3.038, 5.143, 1.445], [-6.076, 5.143, 1.445], [0.0, 3.233, 1.775], [-4.557, 9.361, 1.775], [-3.038, 3.233, 1.775], [-1.519, 9.361, 1.775], [0.0, 1.343, 2.462], [-4.557, 7.471, 2.462], [1.519, 7.471, 2.462], [-1.519, 7.471, 2.462], [0.0, 9.527, 3.178], [-1.519, 3.399, 3.178], [-3.038, 9.527, 3.178], [1.519, 3.399, 3.178], [0.0, 7.636, 3.866], [-1.519, 1.509, 3.866], [-3.038, 7.636, 3.866], [-6.076, 7.636, 3.866], [0.0, 5.727, 4.196], [3.038, 5.727, 4.196], [-3.038, 5.727, 4.196], [-6.076, 5.727, 4.196], [-4.557, 4.734, 4.484], [-1.519, 4.734, 4.484], [-3.038, 10.861, 4.484], [1.519, 4.734, 4.484], [-0.001, 1.86, 5.072], [-4.557, 7.994, 5.062], [1.517, 7.996, 5.059], [-1.516, 8.008, 5.04], [-4.533, 4.289, 6.27], [-1.52, 4.255, 6.274], [-3.043, 10.388, 6.256], [1.501, 4.248, 6.276], [-1.5, 7.561, 6.795], [-4.546, 7.54, 6.821], [1.509, 7.547, 6.82], [-0.008, 1.413, 6.837], [-0.004, 6.531, 7.178], [3.021, 6.548, 7.2], [-3.01, 6.568, 7.203], [-6.073, 6.551, 7.209], [-1.506, 10.748, 7.35], [3.027, 4.613, 7.356], [-3.021, 4.627, 7.404], [-0.02, 4.594, 7.405], [-1.483, 8.92, 8.09], [-3.029, 2.745, 8.168], [-4.568, 8.874, 8.177], [-0.022, 2.713, 8.23], [-3.1, 10.952, 8.755], [-4.447, 4.88, 8.835], [1.485, 4.755, 8.854], [-1.484, 4.748, 8.873], [0.032, 9.109, 9.537], [-3.025, 9.167, 9.537], [1.513, 2.965, 9.584], [-1.554, 2.897, 9.666], [0.015, 7.192, 9.889], [-2.971, 7.32, 9.945], [-1.508, 6.213, 9.956], [-6.096, 7.208, 9.967], [-4.487, 6.278, 10.002], [-3.023, 12.241, 10.01], [3.029, 7.098, 10.045], [1.481, 6.12, 10.036], [-1.497, 9.677, 10.553], [-3.068, 3.075, 10.878], [-4.579, 9.364, 10.897], [0.029, 3.029, 11.01], [-1.752, 5.669, 11.669], [-2.753, 11.744, 11.787], [1.36, 5.617, 11.833], [-4.553, 6.222, 11.85], [-0.847, 10.386, 12.494], [-6.391, 7.508, 12.472], [-0.748, 8.254, 12.621], [1.241, 7.703, 12.672], [3.114, 4.556, 12.69], [-0.552, 4.356, 12.72], [-2.672, 7.229, 12.824], [-0.927, 0.849, 13.921], [-2.536, 9.745, 14.073], [-2.62, 3.638, 14.053], [1.411, 3.446, 14.082], [-0.328, 6.45, 14.308], [-4.563, 6.733, 14.352], [2.822, 6.386, 14.714], [-3.61, 3.295, 14.776], [-5.627, 6.248, 14.842], [0.456, 3.128, 14.879], [-1.433, 6.187, 14.872], [-3.348, 9.305, 14.939], [-2.892, 11.486, 16.221], [-5.147, 8.394, 16.307], [-1.013, 8.432, 16.111], [-3.362, 5.375, 16.178], [0.845, 5.355, 16.181], [-1.505, 2.341, 16.186], [2.862, 4.493, 17.506], [0.568, 1.391, 17.512], [-2.874, 7.564, 17.441], [-5.241, 4.461, 17.407], [-1.115, 4.508, 17.429], [1.122, 7.562, 17.397], [1.883, 4.043, 18.229], [-0.438, 0.968, 18.209], [-3.866, 7.12, 18.147], [-1.652, 10.155, 18.15], [-2.115, 4.079, 18.133], [0.149, 7.126, 18.131], [-5.761, 6.232, 19.429], [-3.517, 9.306, 19.467], [0.53, 9.306, 19.442], [-1.734, 6.246, 19.446], [2.252, 6.231, 19.49], [-0.008, 3.147, 19.484], [-3.08, 11.507, 20.729], [-5.392, 8.392, 20.732], [-1.368, 8.405, 20.766], [-3.622, 5.36, 20.745], [0.354, 5.363, 20.777], [-1.911, 2.287, 20.79], [-4.094, 11.088, 21.413], [-6.384, 7.954, 21.439], [-2.356, 7.967, 21.479], [-4.593, 4.923, 21.48], [-0.635, 4.924, 21.483], [1.664, 7.984, 21.511], [-4.272, 7.092, 22.767], [-1.937, 10.169, 22.707], [-2.492, 4.023, 22.789], [-0.232, 7.09, 22.81], [-0.643, 0.976, 22.74], [1.624, 4.052, 22.622]]}, "structure_relaxed_in_r2scan": {"lattice_angstrom": [[4.557, 6.128, 0.0], [-7.596, 6.128, 0.0], [-0.366, 3.09, 38.7]], "species": ["C", "C", "C", "C", "C", "C", "C", "C", "C", "C", "C", "C", "Y", "Y", "Y", "Y", "Y", "Y", "O", "O", "O", "O", "O", "O", "O", "O", "O", "Ga", "Ga", "O", "Ga", "Ga", "O", "O", "Ga", "Ga", "Ga", "Ga", "O", "O", "O", "O", "O", "O", "O", "O", "Ga", "Ga", "Ga", "Ga", "O", "O", "O", "O", "Ga", "Ga", "Ga", "Ga", "O", "O", "O", "O", "O", "O", "O", "O", "Ga", "Ga", "Ga", "Ga", "O", "O", "O", "O", "Ga", "Ga", "Ga", "Ga", "O", "O", "O", "O", "O", "O", "O", "O", "Ga", "Ga", "Ga", "Ga", "O", "O", "O", "O", "Ga", "Ga", "Ga", "Ga", "O", "O", "O", "O", "O", "O", "O", "O", "Ga", "Ga", "Ga", "Ga", "O", "O", "O", "O", "Ga", "Ga", "Ga", "Ga", "O", "O", "O", "O", "O", "O", "O", "O", "Ga", "Ga", "Ga", "Ga", "O", "O", "O", "O", "Ga", "Ga", "Ga", "Ga", "O", "O", "O", "O", "O", "O", "O", "O", "Ga", "Ga", "Ga", "Ga", "O", "O", "O", "O", "Ga", "Ga", "Ga", "Ga", "O", "O", "O", "O", "O", "O", "O", "O", "Ga", "Ga", "Ga", "Ga", "O", "O", "Ga", "O", "Ga", "Ga", "O", "Ga", "O", "O", "O", "O", "O", "O", "O", "O", "Y", "Y", "O", "Y", "Y", "Y", "Y", "C", "C", "C", "C", "C", "C", "C", "C", "C", "C", "C", "C", "Y", "Y", "Y", "Y", "Y", "Y", "C", "C", "C", "C", "C", "C", "C", "C", "C", "C", "C", "C", "Y", "Y", "Y", "Y", "Y", "Y", "C", "C", "C", "C", "C", "C", "C", "C", "C", "C", "C", "C", "Y", "Y", "Y", "Y", "Y", "Y"], "cartesian_positions_angstrom": [[-3.524, 6.294, -14.766], [-7.466, 6.265, -14.747], [2.406, 3.225, -14.766], [-1.777, 3.12, -14.691], [-1.222, 9.222, -14.708], [0.521, 6.129, -14.567], [1.376, 2.688, -14.209], [-4.524, 5.907, -14.023], [-2.761, 2.64, -13.974], [-0.515, 5.695, -13.91], [-2.167, 8.763, -13.922], [3.756, 5.921, -13.917], [-1.726, 11.061, -12.735], [-2.562, 4.933, -12.75], [-0.051, 7.924, -12.766], [-4.172, 8.144, -12.731], [-0.367, 2.114, -12.779], [2.051, 5.159, -12.489], [-4.538, 3.83, -11.782], [1.484, 3.192, -11.763], [-3.476, 10.043, -11.694], [-1.312, 3.672, -11.613], [0.101, 6.4, -10.887], [-3.036, 6.295, -10.906], [-6.123, 6.201, -10.816], [2.964, 6.352, -10.799], [-1.542, 8.453, -9.993], [-0.015, 9.475, -10.025], [-3.089, 9.437, -10.02], [-4.535, 8.332, -9.821], [1.491, 3.152, -9.946], [-1.518, 3.243, -9.897], [1.473, 8.478, -9.742], [-0.035, 2.2, -9.687], [-1.495, 6.527, -9.71], [-4.559, 6.458, -9.637], [-0.037, 0.317, -9.621], [1.495, 6.572, -9.542], [1.499, 4.646, -8.852], [-4.557, 4.701, -8.804], [-1.503, 4.726, -8.818], [-3.066, 10.799, -8.794], [-3.016, 6.728, -8.159], [-0.0, 6.74, -8.145], [-6.084, 6.703, -8.111], [2.986, 6.702, -8.096], [-0.009, 4.883, -7.407], [-3.023, 4.908, -7.393], [3.017, 4.861, -7.39], [-1.524, 11.018, -7.378], [-1.52, 9.078, -7.16], [-4.57, 9.063, -7.12], [-0.011, 2.951, -7.079], [-3.027, 2.974, -7.083], [-3.039, 8.058, -6.843], [0.006, 8.083, -6.83], [-6.089, 8.048, -6.818], [-1.525, 1.928, -6.805], [-3.052, 11.339, -6.248], [-4.553, 5.226, -6.248], [1.504, 5.211, -6.255], [-1.513, 5.244, -6.245], [-0.001, 7.638, -5.044], [-1.521, 1.485, -5.024], [-3.037, 7.639, -5.046], [-6.078, 7.62, -5.03], [-3.038, 10.878, -4.484], [-4.557, 4.751, -4.484], [1.519, 4.751, -4.484], [-1.519, 4.751, -4.484], [0.0, 3.757, -4.196], [-4.557, 9.885, -4.196], [-3.038, 3.757, -4.196], [-1.519, 9.885, -4.196], [0.0, 1.848, -3.866], [-4.557, 7.976, -3.866], [1.519, 7.976, -3.866], [-1.519, 7.976, -3.866], [-3.038, 12.213, -3.178], [-4.557, 6.085, -3.178], [1.519, 6.085, -3.178], [-1.519, 6.085, -3.178], [0.0, 8.141, -2.462], [-1.519, 2.013, -2.462], [-3.038, 8.141, -2.462], [-6.076, 8.141, -2.462], [0.0, 6.251, -1.775], [3.038, 6.251, -1.775], [-3.038, 6.251, -1.775], [-6.076, 6.251, -1.775], [0.0, 4.341, -1.445], [3.038, 4.341, -1.445], [-3.038, 4.341, -1.445], [-1.519, 10.469, -1.445], [0.0, 9.476, -1.156], [-1.519, 3.348, -1.156], [-3.038, 9.476, -1.156], [1.519, 3.348, -1.156], [0.0, 0.476, -0.616], [-4.557, 6.604, -0.616], [1.519, 6.604, -0.616], [-1.519, 6.604, -0.616], [0.0, 9.008, 0.616], [-1.519, 2.88, 0.616], [-3.038, 9.008, 0.616], [1.519, 2.88, 0.616], [0.0, 0.008, 1.156], [-4.557, 6.136, 1.156], [1.519, 6.136, 1.156], [-1.519, 6.136, 1.156], [0.0, 5.143, 1.445], [3.038, 5.143, 1.445], [-3.038, 5.143, 1.445], [-6.076, 5.143, 1.445], [0.0, 3.233, 1.775], [-4.557, 9.361, 1.775], [-3.038, 3.233, 1.775], [-1.519, 9.361, 1.775], [0.0, 1.343, 2.462], [-4.557, 7.471, 2.462], [1.519, 7.471, 2.462], [-1.519, 7.471, 2.462], [0.0, 9.527, 3.178], [-1.519, 3.399, 3.178], [-3.038, 9.527, 3.178], [1.519, 3.399, 3.178], [0.0, 7.636, 3.866], [-1.519, 1.509, 3.866], [-3.038, 7.636, 3.866], [-6.076, 7.636, 3.866], [0.0, 5.727, 4.196], [3.038, 5.727, 4.196], [-3.038, 5.727, 4.196], [-6.076, 5.727, 4.196], [-4.557, 4.734, 4.484], [-1.519, 4.734, 4.484], [-3.038, 10.861, 4.484], [1.519, 4.734, 4.484], [-0.0, 1.848, 5.044], [-4.555, 7.983, 5.033], [1.517, 7.986, 5.029], [-1.515, 7.996, 5.011], [-4.533, 4.285, 6.248], [-1.516, 4.252, 6.252], [-3.035, 10.39, 6.236], [1.51, 4.25, 6.255], [-1.497, 7.561, 6.794], [-4.54, 7.553, 6.825], [1.509, 7.545, 6.82], [-0.005, 1.418, 6.843], [-0.001, 6.514, 7.079], [3.025, 6.539, 7.112], [-3.009, 6.559, 7.115], [-6.066, 6.55, 7.123], [-1.497, 10.751, 7.378], [3.035, 4.609, 7.379], [-3.017, 4.62, 7.419], [-0.013, 4.583, 7.424], [-1.474, 8.918, 8.053], [-3.034, 2.749, 8.129], [-4.553, 8.889, 8.136], [-0.013, 2.731, 8.185], [-3.072, 10.971, 8.727], [-4.448, 4.896, 8.799], [1.493, 4.77, 8.832], [-1.498, 4.756, 8.837], [0.046, 9.087, 9.549], [-3.022, 9.179, 9.556], [1.514, 2.981, 9.643], [-1.534, 2.898, 9.702], [0.016, 7.162, 9.768], [-2.974, 7.313, 9.883], [-1.507, 6.21, 9.966], [-6.088, 7.218, 9.908], [-4.498, 6.281, 10.021], [-2.99, 12.233, 10.044], [3.065, 7.089, 9.944], [1.504, 6.143, 10.047], [-1.469, 9.715, 10.499], [-3.067, 3.027, 10.848], [-4.539, 9.423, 10.824], [0.008, 3.082, 10.958], [-1.764, 5.639, 11.648], [-2.758, 11.7, 11.79], [1.392, 5.63, 11.815], [-4.565, 6.208, 11.846], [-0.826, 10.354, 12.504], [-6.471, 7.418, 12.726], [-0.787, 8.23, 12.479], [1.173, 7.632, 12.808], [3.087, 4.516, 12.746], [-0.613, 4.324, 12.785], [-2.671, 7.19, 12.848], [-0.93, 0.694, 14.028], [-2.477, 9.718, 14.112], [-2.694, 3.671, 14.051], [1.378, 3.47, 14.106], [-0.375, 6.442, 14.278], [-4.548, 6.738, 14.338], [2.692, 6.33, 14.763], [-3.672, 3.232, 14.765], [-5.576, 6.201, 14.888], [0.388, 3.087, 14.863], [-1.447, 6.147, 14.903], [-3.35, 9.253, 14.907], [-2.89, 11.481, 16.166], [-5.188, 8.414, 16.236], [-1.011, 8.403, 16.114], [-3.397, 5.359, 16.118], [0.825, 5.323, 16.161], [-1.53, 2.329, 16.128], [2.875, 4.468, 17.458], [0.553, 1.382, 17.468], [-2.908, 7.55, 17.405], [-5.227, 4.46, 17.407], [-1.14, 4.509, 17.401], [1.13, 7.552, 17.403], [1.878, 4.037, 18.18], [-0.44, 0.945, 18.172], [-3.895, 7.114, 18.119], [-1.654, 10.156, 18.123], [-2.13, 4.057, 18.102], [0.143, 7.112, 18.12], [-5.78, 6.222, 19.408], [-3.536, 9.324, 19.402], [0.535, 9.298, 19.402], [-1.751, 6.241, 19.397], [2.252, 6.21, 19.439], [0.002, 3.147, 19.401], [-3.097, 11.499, 20.7], [-5.388, 8.418, 20.696], [-1.375, 8.414, 20.712], [-3.629, 5.342, 20.715], [0.342, 5.341, 20.748], [-1.891, 2.271, 20.755], [-4.102, 11.078, 21.391], [-6.389, 7.986, 21.379], [-2.367, 7.97, 21.403], [-4.613, 4.908, 21.426], [-0.651, 4.902, 21.437], [1.665, 7.987, 21.448], [-4.265, 7.088, 22.752], [-1.97, 10.16, 22.704], [-2.515, 4.004, 22.816], [-0.24, 7.11, 22.782], [-0.611, 0.988, 22.734], [1.617, 4.05, 22.638]]}}, {"contact_face": "(101)", "contact_strains_percent": [0.6, -6.7], "area_angstrom2": 74.5, "formula": "C48Ga64O104Y30", "electron_barrier_eV": 0.02, "hole_barrier_eV": 4.16, "interface_energy_J_per_m2": -2.85, "k_mesh": [4, 4, 1], "largest_force_eV_per_angstrom": 0.086, "relaxation_settled": true, "thickest_mixed_layer_angstrom": 0.0, "contact_atoms": 78, "contact_atoms_over_3.6_angstrom_from_the_semiconductors": 48, "structure_from_the_learned_potential": {"lattice_angstrom": [[4.557, 6.128, 0.0], [-7.596, 6.128, 0.0], [-0.087, 4.639, 38.562]], "species": ["C", "C", "C", "C", "C", "C", "C", "C", "C", "C", "C", "C", "Y", "Y", "Y", "Y", "Y", "Y", "O", "O", "O", "O", "O", "O", "O", "O", "O", "Ga", "Ga", "Ga", "O", "O", "Ga", "O", "Ga", "Ga", "Ga", "Ga", "O", "O", "O", "O", "O", "O", "O", "O", "Ga", "Ga", "Ga", "Ga", "O", "O", "O", "O", "Ga", "Ga", "Ga", "Ga", "O", "O", "O", "O", "O", "O", "O", "O", "Ga", "Ga", "Ga", "Ga", "O", "O", "O", "O", "Ga", "Ga", "Ga", "Ga", "O", "O", "O", "O", "O", "O", "O", "O", "Ga", "Ga", "Ga", "Ga", "O", "O", "O", "O", "Ga", "Ga", "Ga", "Ga", "O", "O", "O", "O", "O", "O", "O", "O", "Ga", "Ga", "Ga", "Ga", "O", "O", "O", "O", "Ga", "Ga", "Ga", "Ga", "O", "O", "O", "O", "O", "O", "O", "O", "Ga", "Ga", "Ga", "Ga", "O", "O", "O", "O", "Ga", "Ga", "Ga", "Ga", "O", "O", "O", "O", "O", "O", "O", "O", "Ga", "Ga", "Ga", "Ga", "O", "O", "O", "O", "Ga", "Ga", "Ga", "Ga", "O", "O", "O", "O", "O", "O", "O", "O", "Ga", "Ga", "Ga", "Ga", "O", "Ga", "O", "O", "Ga", "Ga", "Ga", "O", "O", "O", "O", "O", "O", "O", "O", "O", "Y", "Y", "Y", "Y", "Y", "Y", "C", "C", "C", "C", "C", "C", "C", "C", "C", "C", "C", "C", "Y", "Y", "Y", "Y", "Y", "Y", "C", "C", "C", "C", "C", "C", "C", "C", "C", "C", "C", "C", "Y", "Y", "Y", "Y", "Y", "Y", "C", "C", "C", "C", "C", "C", "C", "C", "C", "C", "C", "C", "Y", "Y", "Y", "Y", "Y", "Y"], "cartesian_positions_angstrom": [[0.416, 3.871, -14.759], [2.705, 7.012, -14.732], [-1.266, 6.988, -14.706], [-2.959, 10.093, -14.666], [-3.52, 4.006, -14.671], [-5.291, 7.163, -14.526], [1.444, 4.417, -14.22], [-1.981, 10.592, -13.997], [-0.266, 7.367, -13.973], [-2.579, 4.52, -13.954], [-0.899, 1.174, -13.923], [-4.331, 7.613, -13.782], [1.548, 8.35, -12.698], [-0.503, 5.136, -12.709], [3.2, 5.042, -12.694], [-2.225, 8.278, -12.58], [-4.676, 5.401, -12.604], [0.781, 1.988, -12.477], [-0.134, 9.511, -11.845], [-1.21, 3.275, -11.846], [1.481, 3.937, -11.691], [-3.115, 9.913, -11.57], [-6.032, 6.396, -11.017], [-3.058, 6.298, -10.981], [3.043, 6.335, -10.834], [-0.03, 6.262, -10.83], [1.526, 8.399, -10.052], [-0.05, 9.341, -10.006], [-1.437, 3.189, -10.009], [1.586, 3.389, -9.946], [-1.587, 8.344, -9.945], [0.139, 2.254, -9.899], [-3.071, 9.407, -9.838], [-4.58, 8.419, -9.764], [-1.556, 6.451, -9.621], [-4.554, 6.537, -9.604], [1.507, 6.511, -9.604], [0.006, 0.376, -9.588], [-4.587, 4.677, -8.933], [-1.526, 4.635, -8.904], [-3.03, 10.865, -8.788], [1.541, 4.746, -8.775], [-3.042, 6.693, -8.19], [-6.054, 6.715, -8.181], [-0.022, 6.733, -8.181], [3.047, 6.774, -8.173], [-3.042, 4.846, -7.414], [-1.523, 11.011, -7.374], [0.008, 4.894, -7.372], [3.042, 4.923, -7.337], [-3.053, 2.922, -7.262], [-1.537, 9.061, -7.241], [0.014, 2.956, -7.211], [-4.544, 9.094, -7.153], [-6.067, 8.07, -6.832], [-0.014, 8.061, -6.83], [-3.044, 8.045, -6.821], [-1.514, 1.965, -6.82], [-3.028, 11.385, -6.253], [-4.55, 5.185, -6.291], [1.515, 5.263, -6.252], [-1.53, 5.192, -6.291], [-0.005, 7.626, -5.072], [-1.522, 1.506, -5.069], [-3.035, 7.598, -5.067], [-6.075, 7.614, -5.072], [-3.038, 10.878, -4.484], [-4.557, 4.751, -4.484], [1.519, 4.751, -4.484], [-1.519, 4.751, -4.484], [0.0, 3.757, -4.196], [-4.557, 9.885, -4.196], [-3.038, 3.757, -4.196], [-1.519, 9.885, -4.196], [0.0, 1.848, -3.866], [-4.557, 7.976, -3.866], [1.519, 7.976, -3.866], [-1.519, 7.976, -3.866], [-3.038, 12.213, -3.178], [-4.557, 6.085, -3.178], [1.519, 6.085, -3.178], [-1.519, 6.085, -3.178], [0.0, 8.141, -2.462], [-1.519, 2.013, -2.462], [-3.038, 8.141, -2.462], [-6.076, 8.141, -2.462], [0.0, 6.251, -1.775], [3.038, 6.251, -1.775], [-3.038, 6.251, -1.775], [-6.076, 6.251, -1.775], [0.0, 4.341, -1.445], [3.038, 4.341, -1.445], [-3.038, 4.341, -1.445], [-1.519, 10.469, -1.445], [0.0, 9.476, -1.156], [-1.519, 3.348, -1.156], [-3.038, 9.476, -1.156], [1.519, 3.348, -1.156], [0.0, 0.476, -0.616], [-4.557, 6.604, -0.616], [1.519, 6.604, -0.616], [-1.519, 6.604, -0.616], [0.0, 9.008, 0.616], [-1.519, 2.88, 0.616], [-3.038, 9.008, 0.616], [1.519, 2.88, 0.616], [0.0, 0.008, 1.156], [-4.557, 6.136, 1.156], [1.519, 6.136, 1.156], [-1.519, 6.136, 1.156], [0.0, 5.143, 1.445], [3.038, 5.143, 1.445], [-3.038, 5.143, 1.445], [-6.076, 5.143, 1.445], [0.0, 3.233, 1.775], [-4.557, 9.361, 1.775], [-3.038, 3.233, 1.775], [-1.519, 9.361, 1.775], [0.0, 1.343, 2.462], [-4.557, 7.471, 2.462], [1.519, 7.471, 2.462], [-1.519, 7.471, 2.462], [0.0, 9.527, 3.178], [-1.519, 3.399, 3.178], [-3.038, 9.527, 3.178], [1.519, 3.399, 3.178], [0.0, 7.636, 3.866], [-1.519, 1.509, 3.866], [-3.038, 7.636, 3.866], [-6.076, 7.636, 3.866], [0.0, 5.727, 4.196], [3.038, 5.727, 4.196], [-3.038, 5.727, 4.196], [-6.076, 5.727, 4.196], [-4.557, 4.734, 4.484], [-1.519, 4.734, 4.484], [-3.038, 10.861, 4.484], [1.519, 4.734, 4.484], [-0.002, 1.87, 5.073], [-4.555, 7.978, 5.069], [1.516, 8.014, 5.067], [-1.514, 7.985, 5.072], [-4.546, 4.292, 6.291], [-1.527, 4.3, 6.292], [-3.034, 10.349, 6.252], [1.508, 4.228, 6.254], [-4.561, 7.521, 6.821], [-1.504, 7.551, 6.83], [1.527, 7.567, 6.821], [-0.008, 1.416, 6.832], [3.026, 6.518, 7.151], [-6.09, 6.529, 7.209], [0.019, 6.552, 7.242], [-3.023, 6.562, 7.261], [3.035, 4.562, 7.337], [-1.528, 10.72, 7.37], [0.003, 4.602, 7.375], [-3.035, 4.64, 7.414], [-4.565, 8.84, 8.172], [-1.494, 8.881, 8.179], [-0.022, 2.771, 8.181], [-3.034, 2.793, 8.189], [-3.058, 10.87, 8.772], [1.511, 4.748, 8.787], [-4.546, 4.852, 8.903], [-1.487, 4.809, 8.933], [-3.028, 9.104, 9.601], [1.511, 2.981, 9.593], [-1.522, 2.948, 9.605], [0.037, 9.162, 9.616], [3.062, 7.193, 9.76], [1.553, 6.205, 9.838], [-6.212, 7.231, 9.9], [0.07, 7.27, 9.95], [4.493, 6.098, 9.946], [-1.468, 6.272, 10.007], [-4.637, 6.295, 10.011], [-3.044, 7.215, 10.054], [-1.487, 9.353, 10.826], [-4.56, 9.281, 10.832], [-3.017, 3.184, 10.983], [-0.042, 3.086, 11.019], [1.599, 5.702, 11.571], [-3.003, 11.67, 11.689], [-4.867, 6.206, 11.847], [-1.385, 6.1, 11.846], [0.731, 1.36, 12.491], [0.712, 7.342, 12.574], [-1.396, 4.086, 12.606], [-3.069, 7.262, 12.698], [2.873, 4.441, 12.694], [-1.023, 10.475, 12.705], [-1.748, 1.874, 13.78], [-5.181, 8.312, 13.922], [-3.508, 4.965, 13.955], [-1.254, 8.25, 13.964], [0.459, 5.024, 13.995], [-2.969, 11.209, 14.216], [-0.789, 2.327, 14.525], [-2.563, 5.479, 14.665], [1.437, 5.523, 14.664], [-0.255, 8.627, 14.699], [-4.225, 8.608, 14.726], [-6.497, 5.62, 14.756], [-2.901, 3.299, 15.999], [-0.66, 6.41, 15.995], [-4.601, 6.428, 16.044], [-2.369, 9.471, 16.081], [1.086, 3.299, 15.947], [3.373, 6.388, 15.99], [-1.004, 4.203, 17.246], [1.236, 7.274, 17.284], [-2.75, 7.294, 17.324], [-5.033, 4.23, 17.301], [2.966, 4.202, 17.252], [0.717, 1.144, 17.248], [-0.034, 4.652, 17.973], [2.227, 7.709, 17.994], [-1.766, 7.736, 18.039], [-4.027, 4.652, 17.995], [-3.634, 10.765, 17.956], [-5.882, 7.706, 17.95], [0.116, 8.615, 19.316], [-2.158, 5.542, 19.292], [-6.284, 5.51, 19.243], [-4.01, 8.583, 19.266], [-0.418, 2.464, 19.27], [1.844, 5.532, 19.29], [-2.533, 3.364, 20.602], [-0.286, 6.423, 20.608], [-4.403, 6.394, 20.518], [-2.143, 9.477, 20.563], [1.46, 3.348, 20.584], [3.756, 6.418, 20.565], [-1.539, 3.799, 21.306], [0.71, 6.856, 21.31], [-3.418, 6.836, 21.232], [-1.136, 9.899, 21.255], [2.43, 3.797, 21.312], [0.19, 0.725, 21.275], [-1.568, 7.7, 22.512], [-3.8, 4.657, 22.476], [-3.27, 10.827, 22.561], [-5.51, 7.716, 22.563], [-1.949, 1.612, 22.573], [0.342, 4.7, 22.614]]}, "structure_relaxed_in_r2scan": {"lattice_angstrom": [[4.557, 6.128, 0.0], [-7.596, 6.128, 0.0], [-0.149, 4.606, 38.562]], "species": ["C", "C", "C", "C", "C", "C", "C", "C", "C", "C", "C", "C", "Y", "Y", "Y", "Y", "Y", "Y", "O", "O", "O", "O", "O", "O", "O", "O", "O", "Ga", "Ga", "Ga", "O", "O", "Ga", "O", "Ga", "Ga", "Ga", "Ga", "O", "O", "O", "O", "O", "O", "O", "O", "Ga", "Ga", "Ga", "Ga", "O", "O", "O", "O", "Ga", "Ga", "Ga", "Ga", "O", "O", "O", "O", "O", "O", "O", "O", "Ga", "Ga", "Ga", "Ga", "O", "O", "O", "O", "Ga", "Ga", "Ga", "Ga", "O", "O", "O", "O", "O", "O", "O", "O", "Ga", "Ga", "Ga", "Ga", "O", "O", "O", "O", "Ga", "Ga", "Ga", "Ga", "O", "O", "O", "O", "O", "O", "O", "O", "Ga", "Ga", "Ga", "Ga", "O", "O", "O", "O", "Ga", "Ga", "Ga", "Ga", "O", "O", "O", "O", "O", "O", "O", "O", "Ga", "Ga", "Ga", "Ga", "O", "O", "O", "O", "Ga", "Ga", "Ga", "Ga", "O", "O", "O", "O", "O", "O", "O", "O", "Ga", "Ga", "Ga", "Ga", "O", "O", "O", "O", "Ga", "Ga", "Ga", "Ga", "O", "O", "O", "O", "O", "O", "O", "O", "Ga", "Ga", "Ga", "Ga", "O", "Ga", "O", "O", "Ga", "Ga", "Ga", "O", "O", "O", "O", "O", "O", "O", "O", "O", "Y", "Y", "Y", "Y", "Y", "Y", "C", "C", "C", "C", "C", "C", "C", "C", "C", "C", "C", "C", "Y", "Y", "Y", "Y", "Y", "Y", "C", "C", "C", "C", "C", "C", "C", "C", "C", "C", "C", "C", "Y", "Y", "Y", "Y", "Y", "Y", "C", "C", "C", "C", "C", "C", "C", "C", "C", "C", "C", "C", "Y", "Y", "Y", "Y", "Y", "Y"], "cartesian_positions_angstrom": [[0.448, 3.888, -14.797], [2.733, 6.989, -14.726], [-1.214, 7.004, -14.733], [-2.933, 10.129, -14.721], [-3.505, 4.034, -14.717], [-5.257, 7.121, -14.609], [1.475, 4.378, -14.185], [-1.953, 10.598, -14.02], [-0.227, 7.42, -13.988], [-2.556, 4.505, -13.963], [-0.847, 1.244, -13.967], [-4.28, 7.616, -13.857], [1.591, 8.416, -12.759], [-0.513, 5.161, -12.706], [3.202, 5.093, -12.724], [-2.264, 8.361, -12.767], [-4.719, 5.412, -12.681], [0.945, 2.109, -12.755], [-0.087, 9.551, -11.829], [-1.195, 3.306, -11.801], [1.475, 3.977, -11.651], [-3.118, 9.934, -11.6], [-6.042, 6.411, -10.974], [-3.095, 6.256, -10.885], [3.013, 6.31, -10.801], [-0.074, 6.238, -10.777], [1.517, 8.391, -9.978], [-0.049, 9.35, -10.021], [-1.452, 3.193, -10.002], [1.542, 3.352, -9.956], [-1.586, 8.368, -9.869], [0.091, 2.261, -9.725], [-3.08, 9.415, -9.891], [-4.587, 8.434, -9.719], [-1.593, 6.463, -9.627], [-4.569, 6.54, -9.622], [1.485, 6.492, -9.613], [0.015, 0.372, -9.674], [-4.593, 4.664, -8.881], [-1.542, 4.632, -8.847], [-3.029, 10.866, -8.791], [1.519, 4.718, -8.748], [-3.049, 6.696, -8.137], [-6.04, 6.71, -8.139], [-0.028, 6.725, -8.132], [3.024, 6.751, -8.124], [-3.046, 4.851, -7.423], [-1.522, 11.017, -7.399], [-0.002, 4.892, -7.382], [3.034, 4.93, -7.366], [-3.052, 2.932, -7.162], [-1.536, 9.073, -7.141], [0.005, 2.966, -7.081], [-4.549, 9.104, -7.08], [-6.07, 8.068, -6.838], [-0.015, 8.059, -6.827], [-3.048, 8.051, -6.824], [-1.517, 1.947, -6.82], [-3.031, 11.375, -6.239], [-4.553, 5.192, -6.265], [1.511, 5.26, -6.229], [-1.535, 5.208, -6.26], [-0.004, 7.636, -5.037], [-1.523, 1.51, -5.032], [-3.037, 7.618, -5.035], [-6.073, 7.626, -5.041], [-3.038, 10.878, -4.484], [-4.557, 4.751, -4.484], [1.519, 4.751, -4.484], [-1.519, 4.751, -4.484], [0.0, 3.757, -4.196], [-4.557, 9.885, -4.196], [-3.038, 3.757, -4.196], [-1.519, 9.885, -4.196], [0.0, 1.848, -3.866], [-4.557, 7.976, -3.866], [1.519, 7.976, -3.866], [-1.519, 7.976, -3.866], [-3.038, 12.213, -3.178], [-4.557, 6.085, -3.178], [1.519, 6.085, -3.178], [-1.519, 6.085, -3.178], [0.0, 8.141, -2.462], [-1.519, 2.013, -2.462], [-3.038, 8.141, -2.462], [-6.076, 8.141, -2.462], [0.0, 6.251, -1.775], [3.038, 6.251, -1.775], [-3.038, 6.251, -1.775], [-6.076, 6.251, -1.775], [0.0, 4.341, -1.445], [3.038, 4.341, -1.445], [-3.038, 4.341, -1.445], [-1.519, 10.469, -1.445], [0.0, 9.476, -1.156], [-1.519, 3.348, -1.156], [-3.038, 9.476, -1.156], [1.519, 3.348, -1.156], [0.0, 0.476, -0.616], [-4.557, 6.604, -0.616], [1.519, 6.604, -0.616], [-1.519, 6.604, -0.616], [0.0, 9.008, 0.616], [-1.519, 2.88, 0.616], [-3.038, 9.008, 0.616], [1.519, 2.88, 0.616], [0.0, 0.008, 1.156], [-4.557, 6.136, 1.156], [1.519, 6.136, 1.156], [-1.519, 6.136, 1.156], [0.0, 5.143, 1.445], [3.038, 5.143, 1.445], [-3.038, 5.143, 1.445], [-6.076, 5.143, 1.445], [0.0, 3.233, 1.775], [-4.557, 9.361, 1.775], [-3.038, 3.233, 1.775], [-1.519, 9.361, 1.775], [0.0, 1.343, 2.462], [-4.557, 7.471, 2.462], [1.519, 7.471, 2.462], [-1.519, 7.471, 2.462], [0.0, 9.527, 3.178], [-1.519, 3.399, 3.178], [-3.038, 9.527, 3.178], [1.519, 3.399, 3.178], [0.0, 7.636, 3.866], [-1.519, 1.509, 3.866], [-3.038, 7.636, 3.866], [-6.076, 7.636, 3.866], [0.0, 5.727, 4.196], [3.038, 5.727, 4.196], [-3.038, 5.727, 4.196], [-6.076, 5.727, 4.196], [-4.557, 4.734, 4.484], [-1.519, 4.734, 4.484], [-3.038, 10.861, 4.484], [1.519, 4.734, 4.484], [-0.003, 1.858, 5.041], [-4.553, 7.975, 5.032], [1.518, 7.995, 5.035], [-1.515, 7.976, 5.036], [-4.541, 4.279, 6.261], [-1.523, 4.294, 6.265], [-3.029, 10.354, 6.229], [1.513, 4.238, 6.239], [-4.558, 7.538, 6.82], [-1.504, 7.554, 6.826], [1.529, 7.562, 6.824], [-0.006, 1.418, 6.838], [3.031, 6.509, 7.079], [-6.081, 6.52, 7.081], [0.017, 6.539, 7.137], [-3.024, 6.553, 7.162], [3.043, 4.556, 7.365], [-1.517, 10.722, 7.382], [0.003, 4.596, 7.398], [-3.03, 4.634, 7.424], [-4.542, 8.864, 8.124], [-1.49, 8.889, 8.131], [-0.034, 2.776, 8.138], [-3.027, 2.789, 8.137], [-3.036, 10.898, 8.748], [1.512, 4.748, 8.789], [-4.531, 4.854, 8.849], [-1.484, 4.82, 8.882], [-3.0, 9.124, 9.612], [1.51, 2.988, 9.673], [-1.505, 2.946, 9.625], [0.075, 9.15, 9.626], [3.072, 7.18, 9.717], [1.565, 6.199, 9.888], [-6.162, 7.227, 9.724], [0.071, 7.244, 9.856], [4.54, 6.136, 9.954], [-1.466, 6.266, 10.017], [-4.618, 6.295, 10.002], [-3.031, 7.225, 9.975], [-1.442, 9.374, 10.778], [-4.527, 9.307, 10.802], [-2.982, 3.218, 10.89], [-0.028, 3.078, 10.972], [1.606, 5.685, 11.598], [-2.982, 11.643, 11.649], [-4.87, 6.191, 11.803], [-1.423, 6.068, 11.824], [0.596, 1.258, 12.75], [0.775, 7.277, 12.758], [-1.332, 4.087, 12.686], [-3.092, 7.211, 12.752], [2.89, 4.404, 12.724], [-0.99, 10.46, 12.703], [-1.772, 1.882, 13.855], [-5.209, 8.253, 13.965], [-3.502, 4.992, 13.959], [-1.269, 8.203, 13.982], [0.457, 5.032, 14.02], [-2.973, 11.247, 14.181], [-0.794, 2.376, 14.606], [-2.552, 5.464, 14.711], [1.438, 5.501, 14.718], [-0.282, 8.62, 14.728], [-4.23, 8.637, 14.72], [-6.502, 5.609, 14.792], [-2.893, 3.269, 15.928], [-0.692, 6.401, 15.993], [-4.61, 6.422, 16.013], [-2.379, 9.472, 16.023], [1.064, 3.275, 15.897], [3.355, 6.405, 15.956], [-1.032, 4.193, 17.274], [1.219, 7.262, 17.29], [-2.768, 7.294, 17.325], [-5.046, 4.225, 17.306], [2.953, 4.185, 17.265], [0.7, 1.123, 17.264], [-0.054, 4.64, 17.982], [2.213, 7.706, 17.988], [-1.78, 7.743, 18.029], [-4.045, 4.653, 17.993], [-3.652, 10.75, 17.962], [-5.892, 7.683, 17.951], [0.104, 8.606, 19.289], [-2.184, 5.553, 19.299], [-6.302, 5.501, 19.265], [-4.012, 8.555, 19.256], [-0.436, 2.445, 19.26], [1.833, 5.534, 19.293], [-2.545, 3.357, 20.593], [-0.305, 6.425, 20.604], [-4.418, 6.364, 20.525], [-2.152, 9.455, 20.562], [1.451, 3.339, 20.572], [3.741, 6.401, 20.566], [-1.554, 3.793, 21.291], [0.698, 6.856, 21.292], [-3.43, 6.813, 21.229], [-1.152, 9.882, 21.248], [2.429, 3.785, 21.281], [0.177, 0.717, 21.265], [-1.591, 7.683, 22.542], [-3.821, 4.633, 22.533], [-3.307, 10.836, 22.629], [-5.508, 7.704, 22.562], [-1.958, 1.573, 22.601], [0.332, 4.704, 22.659]]}}], "notes_on_the_results": {"notes": ["in cell 1 one or more of the contact's atoms have at least four O neighbours, as in their oxide, which the mixed layer's thickness can miss; the barrier is that of this reacted interface", "in cells 1 and 2 the two interfaces together hold much more O than the semiconductor's formula gives, as the search could add and remove atoms; a real contact with less O to draw on could have another barrier", "at electron barriers under 0.31 eV the Fermi level is inside r²SCAN's own conduction band, whose electrons may hold the barrier up", "a negative interface energy may mean that the two crystals gain by reacting, or may come from where a free chemical potential was put in its range. The barrier is that of the arrangements found, and another search could give a different one", "the search could add or remove atoms at the chemical potentials given, as if from a reservoir, and the interface energy includes what that gained; had the two crystals been their only source, with pure elements left over, the same cells would give −0.96 J/m², or less if those elements reacted in turn", "the valence edge is the highest level on the k-mesh, without spin–orbit coupling, so the gap and the hole barrier may be a little over this method's converged values"]}, "run_times": ["structure search with the learned potential PET-MAD, 3 runs (246 to 258 atoms): 873 to 1,517 s each on 16 vCPUs (AMD EPYC).", "r²SCAN relaxation, 2 runs (246 to 247 atoms): 425 to 683 s each on 16 vCPUs (Intel Xeon).", "r²SCAN single point (247 atoms): 1,131 s on 60 vCPUs (Intel Xeon).", "r²SCAN single point (246 atoms): 167 s on 60 vCPUs (Intel Xeon)."]}